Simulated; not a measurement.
{"formula": "ScVGe", "space_group": "P4/nmm", "property": "a calculation that gave no result", "of": {"calculation": "magnetocrystalline anisotropy", "settings": {"functional": "r2SCAN", "self-consistent": false}}, "method": {"name": "magnetocrystalline anisotropy, for the crystal as relaxed in r²SCAN", "program": "dft"}, "caution": "The crystal's structure or ground state is in some doubt; see the notes after the results.", "structure": {"origin_choice": 2, "cell": {"a": 3.753, "c": 7.25}, "sites": [["Sc", "2c", 0.25, 0.25, 0.3498], ["V", "2a", 0.75, 0.25, 0], ["Ge", "2c", 0.25, 0.25, 0.7526]], "relaxed_in": "r²SCAN", "starting_structure": "a calculated one from the Alexandria database"}, "ground_state": {"method": "r²SCAN", "program": "dft", "energy_above_hull_meV_per_atom": 0, "magnetic_order": "ferromagnetic", "kind_of_order_is_decided_in_this_method": false}, "notes_on_the_results": {"notes": ["The anisotropy is not settled, since the spins' response to spin–orbit coupling could not be solved.", "The remaining notes are on the crystal's structure and ground state.", "The magnetic order is undecided, since the lowest states are too close to rank with confidence. DFT often gives a metal weak moments that the real one lacks, so this one's may not be real."]}, "run_times": {"this_calculation": ["r²SCAN single point with force-theorem magnetic anisotropy, stopped by an error (6 atoms, 432 k-points, spin-polarised): 16 s on 16 vCPUs (Intel Xeon)."]}}